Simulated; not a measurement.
{"material": "amorphous SiO₂/largely crystalline HfO₂ with an oxide layer of 75% Sr and 25% Sc", "family": "dipole layers between amorphous silica and largely crystalline hafnia", "design": {"dopant": "Sc", "codopant": "Sr", "share": 75}, "added_cations_1e14_per_cm2": {"Sc": 1.81, "Sr": 5.44}, "method": "Learned potentials made this structure. NEP89 quenched the two films, and PET-MAD relaxed them, and then, with every mass set to 25 u, melted the middle of the stack at 5000 K, held it at 3200 K for 4.5 ps, cooled it to 1400 K in 9 ps and then to 100 K, and relaxed it. r²SCAN at 500 eV (PAW, Γ point, dipole correction) then relaxed it for up to 12 steps, towards 0.12 eV/Å. Atoms tagged 0 stayed where the potentials put them, and those tagged 2 moved as one body. The undoped stacks' and crystalline oxides' values were calculated beforehand in the DFT code, with the same PAW files. A threshold shift is the vacuum step of a blank, which is the same stack with a layer of HfO₂, less this stack's.", "check_against_measurements": "This method missed its check: for six elements, differences between mean shifts were 0.32 V off, where 0.25 was allowed and predicting no change gives 0.44. That supports a large change's direction, and not its size. The other quantities are unchecked. Measured with Sc alone, in other stacks: −0.05 V for a whole film of its oxide, with fixed charge taken out (Adachi et al., ECS Transactions 11(4), 157, 2007). Measured with Sr alone, in other stacks: the most negative of five caps of unknown dose (Kirsch et al., Applied Physics Letters, 2008), whose shifts were 0.25 to 0.6 V in size (Sivasubramani et al., VLSI Symposium 2007).", "limits": "There is no silicon channel, gate metal or fixed charge, and the layer was put at the interface by hand. The potentials have no explicit long-range electrostatics. PET-MAD's energies favour large dipoles more than r²SCAN's do, so it probably exaggerates differences between layers. The slab's free faces can set its gap. The melt's height is fixed by an assumed volume for each oxide, which the added thickness mostly repeats.", "note": "This is one small glass. Its step scatters from glass to glass by 0.6 to 1.2 V, depending on the layer, so only the mean of many is a prediction. A state's shares are as the DFT code divides it among the atoms, and another division would give other shares.", "zero_of_the_shifts": "The blank only adds HfO₂ to HfO₂, which should shift nothing, yet its vacuum step lies 0.26 ± 0.05 V from that of the stack with no layer, for an unknown cause. So the zero of these shifts is unsure by about that much, and those from the blank were mostly more negative than the measured ones.", "threshold_shift_of_all_cells_V": {"mean": -0.955, "standard_error": 0.077, "cells": 127, "mean_from_the_stack_with_no_layer": -0.691}, "r2SCAN": {"vacuum_step_hafnia_less_silica_eV": -0.193, "slab_gap_eV": 4.172, "highest_filled_state_shares": {"O": 0.95, "Si": 0.0, "Hf": 0.05, "Sr": 0.0, "Sc": 0.0}, "lowest_empty_state_shares": {"O": 0.66, "Si": 0.25, "Hf": 0.03, "Sr": 0.06, "Sc": 0.01}, "threshold_shift_V": -1.662, "largest_force_left_eV_per_angstrom": 0.322, "dopants": {"Sc": {"effective_coordination_number": 4.89, "oxygen_bond_angstrom": 2.082, "share_of_its_oxygens_on_Si": 0.1, "share_of_its_oxygens_on_Hf": 0.8}, "Sr": {"effective_coordination_number": 5.03, "oxygen_bond_angstrom": 2.537, "share_of_its_oxygens_on_Si": 0.61, "share_of_its_oxygens_on_Hf": 0.35}}, "Si_O_Si_bridges": 44, "oxygens_on_one_Si": 8, "O_O_bonds": 0}, "structure_from_the_learned_potentials": {"cell_angstrom": [10.5, 10.5, 29.0], "elements": "O O O O O O O O O O Si O O Si O Si O Si Si Si O O Si O Si Si O O O O O O O O O Si Si Si Si O O O O Si Si Si Si O O O O O O Si O Si Si Si O Si Si O O O Si O O O O O O O Hf O O Hf O O O Hf Hf O Hf O Hf Hf Hf Hf O Hf O O Hf O O O Hf Hf Hf O O O O O O O O O O O O Hf Hf O Hf Hf O O O Hf O O Hf O O O O O Hf O O O O O O Hf O O Hf O O O O Hf Sr O O Sr O O Sc O Sr O O O Sr Sr O Sr Sc", "tags": "00000010100110011001011100111000000101111111001101010010101110101011111111121122221111221121212211222221111222121122121111112121212212212211222211111111111111111", "positions_angstrom": [[5.554, 1.892, 6.254], [6.562, 4.452, 5.745], [10.26, 9.547, 7.691], [0.335, 1.472, 8.81], [4.855, 10.169, 7.618], [3.696, 0.195, 5.277], [6.375, 5.494, 10.219], [0.95, 10.071, 5.364], [1.566, 8.295, 12.183], [6.982, 8.707, 7.719], [5.445, 3.518, 6.548], [3.336, 9.106, 14.024], [4.507, 1.537, 11.518], [2.313, 3.588, 6.181], [0.058, 5.784, 7.956], [3.46, 6.755, 9.384], [8.058, 7.077, 11.489], [0.138, 5.9, 6.342], [1.889, 1.726, 8.414], [4.917, 9.617, 14.093], [4.656, 7.613, 8.523], [2.896, 5.39, 8.612], [2.246, 7.943, 13.628], [7.851, 3.364, 9.445], [2.177, 0.62, 5.738], [10.296, 10.442, 9.02], [5.745, 6.31, 12.674], [2.332, 0.241, 11.847], [9.652, 2.497, 11.051], [8.821, 9.131, 5.66], [3.919, 3.954, 6.09], [5.776, 3.847, 8.138], [0.394, 7.495, 5.992], [2.238, 0.575, 7.346], [6.264, 9.827, 5.478], [5.71, 0.367, 11.215], [7.304, 8.705, 6.106], [2.879, 1.616, 11.227], [1.291, 5.717, 9.057], [10.329, 4.224, 12.775], [8.781, 0.534, 9.486], [7.029, 1.377, 11.128], [1.847, 7.234, 9.505], [4.187, 5.833, 12.425], [7.601, 5.665, 6.188], [6.919, 4.729, 8.942], [8.32, 1.97, 10.199], [4.79, 0.509, 14.971], [7.612, 5.646, 7.81], [3.879, 6.394, 10.913], [9.173, 5.46, 5.741], [10.292, 10.221, 12.484], [2.057, 3.175, 7.729], [10.387, 9.056, 6.148], [0.662, 9.646, 10.09], [5.102, 0.3, 6.134], [7.018, 5.933, 11.674], [5.566, 8.991, 8.484], [1.764, 2.749, 11.717], [1.048, 9.759, 11.658], [0.355, 3.576, 11.358], [7.103, 7.134, 5.651], [5.901, 8.617, 14.865], [1.957, 2.213, 5.315], [8.787, 4.416, 13.49], [1.336, 4.87, 5.831], [5.645, 9.775, 9.984], [7.605, 4.506, 12.302], [4.077, 4.304, 12.869], [0.724, 4.704, 10.236], [2.902, 1.632, 9.63], [5.636, 10.042, 12.631], [5.013, 3.214, 17.851], [10.009, 9.557, 17.991], [10.132, 1.806, 18.081], [1.47, 7.324, 22.19], [8.528, 7.043, 19.968], [3.135, 6.572, 13.488], [8.469, 5.958, 23.666], [10.22, 4.659, 23.295], [4.972, 2.075, 22.193], [4.972, 5.955, 23.662], [10.307, 5.734, 19.487], [6.921, 4.358, 17.863], [10.307, 8.743, 16.041], [8.364, 8.36, 18.452], [6.718, 9.907, 23.292], [6.722, 4.662, 23.293], [8.413, 3.05, 14.27], [6.685, 0.54, 19.607], [6.718, 8.435, 21.9], [1.533, 1.828, 19.993], [1.469, 2.073, 22.194], [1.459, 4.56, 19.812], [1.468, 8.764, 23.715], [8.468, 0.706, 23.67], [4.995, 8.36, 18.635], [10.208, 0.452, 19.553], [10.218, 9.909, 23.293], [3.221, 3.184, 21.909], [10.22, 3.185, 21.907], [8.467, 8.764, 23.712], [4.973, 3.515, 23.72], [8.422, 1.87, 20.051], [10.185, 4.32, 17.969], [4.958, 7.001, 20.119], [3.383, 1.726, 17.855], [4.966, 0.706, 23.665], [10.22, 8.434, 21.903], [3.22, 8.436, 21.903], [4.986, 1.842, 19.984], [8.469, 7.323, 22.188], [3.193, 5.61, 19.515], [9.419, 10.114, 15.048], [4.969, 7.323, 22.188], [3.221, 4.659, 23.295], [0.057, 7.145, 17.925], [1.47, 5.954, 23.663], [1.519, 7.08, 20.041], [6.724, 5.599, 19.568], [1.521, 9.86, 19.709], [8.507, 4.559, 19.871], [1.692, 8.41, 18.374], [3.315, 7.124, 18.109], [8.471, 3.516, 23.72], [8.422, 9.87, 19.865], [10.217, 5.906, 21.708], [5.047, 3.584, 15.907], [8.47, 2.072, 22.195], [6.643, 9.549, 18.093], [1.469, 3.513, 23.723], [3.212, 0.657, 21.708], [4.973, 4.539, 19.497], [3.22, 5.908, 21.709], [10.215, 0.657, 21.71], [3.324, 0.56, 19.589], [4.969, 8.763, 23.716], [6.717, 0.657, 21.709], [8.529, 3.146, 18.437], [6.787, 1.784, 17.925], [1.467, 0.704, 23.667], [6.721, 5.907, 21.705], [6.722, 3.186, 21.906], [3.218, 9.91, 23.293], [9.263, 8.053, 13.11], [1.937, 1.968, 15.394], [8.423, 8.055, 16.427], [6.845, 6.35, 15.724], [8.722, 5.802, 14.281], [3.544, 9.665, 18.024], [1.391, 3.114, 18.387], [5.008, 9.791, 20.045], [5.854, 2.822, 13.608], [1.609, 9.487, 16.541], [6.582, 7.036, 18.13], [0.967, 7.726, 14.602], [10.418, 1.548, 14.054], [7.189, 10.481, 15.976], [3.067, 4.296, 17.813], [2.847, 4.22, 15.177], [2.968, 0.539, 16.179]]}, "structure_after_r2SCAN": {"cell_angstrom": [10.5, 10.5, 29.0], "elements": "O O O O O O O O O O Si O O Si O Si O Si Si Si O O Si O Si Si O O O O O O O O O Si Si Si Si O O O O Si Si Si Si O O O O O O Si O Si Si Si O Si Si O O O Si O O O O O O O Hf O O Hf O O O Hf Hf O Hf O Hf Hf Hf Hf O Hf O O Hf O O O Hf Hf Hf O O O O O O O O O O O O Hf Hf O Hf Hf O O O Hf O O Hf O O O O O Hf O O O O O O Hf O O Hf O O O O Hf Sr O O Sr O O Sc O Sr O O O Sr Sr O Sr Sc", "tags": "00000010100110011001011100111000000101111111001101010010101110101011111111121122221111221121212211222221111222121122121111112121212212212211222211111111111111111", "positions_angstrom": [[5.554, 1.892, 6.254], [6.562, 4.452, 5.745], [10.26, 9.547, 7.691], [0.335, 1.472, 8.81], [4.855, 10.169, 7.618], [3.696, 0.195, 5.277], [6.506, 5.518, 10.241], [0.95, 10.071, 5.364], [2.111, 8.49, 12.023], [6.982, 8.707, 7.719], [5.445, 3.518, 6.548], [3.941, 9.172, 13.865], [4.524, 1.448, 11.502], [2.313, 3.588, 6.181], [0.058, 5.784, 7.956], [3.47, 6.77, 9.365], [8.326, 7.052, 11.538], [0.138, 5.9, 6.342], [1.889, 1.726, 8.414], [5.472, 9.743, 14.029], [4.656, 7.613, 8.523], [2.882, 5.422, 8.585], [2.725, 8.142, 13.493], [7.933, 3.41, 9.352], [2.177, 0.62, 5.738], [10.296, 10.442, 9.02], [5.946, 6.414, 12.589], [2.119, 0.5, 11.959], [9.738, 2.552, 10.977], [8.821, 9.131, 5.66], [3.919, 3.954, 6.09], [5.776, 3.847, 8.138], [0.394, 7.495, 5.992], [2.238, 0.575, 7.346], [6.264, 9.827, 5.478], [5.826, 0.428, 11.131], [7.304, 8.705, 6.106], [2.913, 1.671, 11.2], [1.296, 5.788, 9.04], [10.455, 4.221, 12.745], [8.793, 0.552, 9.473], [7.05, 1.533, 10.99], [1.874, 7.288, 9.49], [4.409, 5.893, 12.334], [7.601, 5.665, 6.188], [6.919, 4.729, 8.942], [8.396, 2.039, 10.128], [5.343, 0.672, 14.851], [7.612, 5.646, 7.81], [3.986, 6.39, 10.841], [9.173, 5.46, 5.741], [10.354, 9.923, 12.603], [2.057, 3.175, 7.729], [10.387, 9.056, 6.148], [0.684, 9.698, 10.113], [5.102, 0.3, 6.134], [7.235, 5.952, 11.66], [5.566, 8.991, 8.484], [1.898, 2.932, 11.57], [1.108, 9.724, 11.682], [0.426, 3.656, 11.292], [7.103, 7.134, 5.651], [6.558, 8.791, 14.71], [1.957, 2.213, 5.315], [8.937, 4.375, 13.484], [1.336, 4.87, 5.831], [5.7, 9.788, 9.954], [7.749, 4.497, 12.299], [4.302, 4.369, 12.771], [0.71, 4.819, 10.214], [2.924, 1.555, 9.606], [6.081, 10.157, 12.533], [5.683, 3.72, 17.825], [10.78, 9.948, 17.892], [10.884, 2.304, 17.946], [2.236, 7.91, 22.015], [9.287, 7.62, 19.753], [3.431, 6.666, 13.42], [9.235, 6.544, 23.491], [10.986, 5.245, 23.12], [5.738, 2.661, 22.018], [5.738, 6.542, 23.487], [11.068, 6.302, 19.294], [7.613, 4.884, 17.748], [10.975, 9.194, 15.886], [9.011, 8.893, 18.216], [7.484, 10.494, 23.117], [7.488, 5.248, 23.118], [8.629, 2.954, 14.204], [7.434, 1.086, 19.426], [7.484, 9.021, 21.725], [2.291, 2.378, 19.864], [2.235, 2.659, 22.02], [2.198, 5.131, 19.689], [2.234, 9.35, 23.54], [9.233, 1.292, 23.495], [5.721, 8.933, 18.456], [10.935, 0.94, 19.393], [10.983, 10.496, 23.118], [3.986, 3.771, 21.734], [10.986, 3.771, 21.732], [9.232, 9.351, 23.537], [5.739, 4.101, 23.545], [9.165, 2.426, 19.886], [10.941, 4.83, 17.817], [5.704, 7.592, 19.956], [4.013, 2.27, 17.702], [5.732, 1.292, 23.49], [10.986, 9.021, 21.728], [3.985, 9.022, 21.728], [5.718, 2.43, 19.748], [9.235, 7.909, 22.013], [3.933, 6.195, 19.375], [10.004, 10.696, 15.2], [5.734, 7.91, 22.014], [3.987, 5.245, 23.12], [0.95, 7.563, 17.688], [2.236, 6.54, 23.488], [2.285, 7.659, 19.876], [7.468, 6.158, 19.44], [2.262, 10.416, 19.515], [9.261, 5.124, 19.699], [2.425, 8.93, 18.18], [4.092, 7.664, 17.928], [9.236, 4.102, 23.545], [9.124, 10.416, 19.655], [10.983, 6.492, 21.533], [5.675, 3.996, 15.827], [9.236, 2.659, 22.02], [7.358, 10.121, 17.84], [2.235, 4.099, 23.548], [3.978, 1.243, 21.534], [5.708, 5.114, 19.393], [3.986, 6.494, 21.534], [10.981, 1.243, 21.535], [4.035, 1.1, 19.43], [5.735, 9.35, 23.541], [7.483, 1.244, 21.534], [9.279, 3.694, 18.294], [7.547, 2.34, 17.768], [2.232, 1.291, 23.492], [7.487, 6.494, 21.53], [7.488, 3.772, 21.731], [3.984, 10.497, 23.118], [8.889, 8.239, 13.428], [2.607, 2.347, 15.138], [9.183, 8.307, 16.254], [7.212, 6.445, 15.822], [8.879, 5.731, 14.313], [4.252, 10.219, 17.855], [2.128, 3.65, 18.31], [5.76, 10.367, 19.857], [6.018, 2.901, 13.487], [2.319, 9.928, 16.311], [7.278, 7.572, 17.995], [1.478, 8.076, 14.495], [11.07, 1.735, 13.86], [7.819, 11.383, 15.77], [3.81, 4.834, 17.728], [3.367, 4.624, 15.198], [3.6, 0.977, 16.072]]}, "run_times": ["melt and quench of 2 cells with the learned potential PET-MAD, 64 runs (161 atoms): 1,983 to 5,101 s each on 4 vCPUs (AMD EPYC, Intel Xeon).", "r²SCAN relaxation, 127 runs (161 atoms): 94 to 748 s each on 16 vCPUs (AMD EPYC, Intel Xeon).", "HSE06 single point, 4 runs (161 atoms): 388 to 964 s each on 16 vCPUs (AMD EPYC, Intel Xeon)."]}